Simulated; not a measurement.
{"formula": "Zr3Fe8Al", "space_group": "P3m1", "property": "relaxed structure and formation energy", "method": {"name": "r²SCAN", "program": "dft", "known_error": "On magnetic metals in our tests, it missed measured formation enthalpies by 0.08 eV per atom and volumes by 2% on average. Its competing phases and elements may have used any of our builds. Put on one zero, their energies agreed within 0.13 meV per atom in nine of ten, but about one magnetic run in fifty ended in another state."}, "notes": ["A learned potential took the relaxation's first steps, and DFT finished it. No distortion of lower symmetry was looked for, except any that an order of spins or orbitals brings, so the crystal may be unstable against one.", "The hull is built from a list of measured and predicted phases of these elements, in the same method. Most of those were relaxed by a learned potential and then loosely by DFT, which in a few left the potential's cell as it was.", "In our tests the cohesive energies of 22 transition metals missed by 0.4 eV per atom on average, and a compound carries its elements' errors in proportion.", "The states at the Fermi level are averaged over about 0.1 eV.", "A label such as Zr1 counts that element's sites, in the structure's order.", "The formation energy is relative to ω-Zr (lower in r²SCAN than its usual form), ferromagnetic bcc Fe and fcc Al.", "r²SCAN puts the magnetic metals Cr, Fe and Co too low in energy beside many of their compounds, so one that has been made can seem unstable, most of all where that element is among its competing phases. In our tests, the formation energies of CoSb, Co₂P, Zr₂Co, HfCo₂, FeGe, FeSi and Cr₃Si lay about 0.1 to 0.2 eV per atom above measured ones, but those of Pt's alloys with Cr or Fe (CrPt₃, FePt, FePt₃ and Fe₃Pt) lay about as far below.", "r²SCAN can give a metal moments that are too large, or that the real one lacks, and can choose the wrong order."], "values": {"formation_energy_eV_per_atom": -0.182, "energy_above_hull_meV_per_atom": 30, "cohesive_energy_eV_per_atom": 5.01, "band_gap_eV": 0.0, "states_at_fermi_level_per_eV_per_atom": 0.47, "unenhanced_sommerfeld_coefficient_mJ_per_K2_per_mol_of_atoms": 1.11, "density_g_per_cm3": 7.2, "volume_Å3_per_atom": 14.36, "magnetic_order": "ferrimagnetic", "kind_of_order_is_decided_in_this_method": true, "net_moment_μB_per_formula_unit": 14.92, "dimensions_of_bonding": 3, "is_polar": true, "nearest_neighbours_Å": {"Fe–Fe": 2.45, "Zr–Fe": 2.83, "Fe–Al": 2.84}, "neighbours": {"Zr1": "12 Fe (3 at 2.83, 3 at 2.90 and 6 at 2.93 Å), 3 Al at 3.00 Å and 1 Zr at 3.11 Å", "Zr2": "12 Fe (6 at 2.91 and 6 at 2.92 Å) and 4 Zr (3 at 3.07 and 1 at 3.11 Å)", "Zr3": "12 Fe (6 at 2.87, 3 at 2.93 and 3 at 2.99 Å), 1 Al at 2.99 Å and 3 Zr at 3.07 Å", "Fe1": "6 Fe (3 at 2.49 and 3 at 2.50 Å) and 6 Zr (3 at 2.91 and 3 at 2.93 Å) [icosahedron]", "Fe2": "6 Fe (3 at 2.45 and 3 at 2.48 Å), 3 Al at 2.90 Å and 3 Zr at 2.90 Å [icosahedron]", "Fe3": "6 Fe at 2.45 to 2.51 Å, 1 Al at 2.84 Å and 5 Zr (2 at 2.92, 2 at 2.93 and 1 at 2.99 Å) [icosahedron]", "Fe4": "6 Fe (1 at 2.45, 4 at 2.48 and 1 at 2.50 Å), 4 Zr (1 at 2.83, 2 at 2.87 and 1 at 2.91 Å) and 2 Al at 2.92 Å [icosahedron]", "Al": "12 Fe (3 at 2.84, 3 at 2.90 and 6 at 2.92 Å) and 4 Zr (1 at 2.99 and 3 at 3.00 Å)"}, "lowest_mixture_of_other_formulas": [{"formula": "ZrFe2", "space_group": "Fd-3m", "share_of_atoms": 0.5, "formation_energy_eV_per_atom": -0.199, "structure_is_from": "the Materials Project"}, {"formula": "Fe5Al", "space_group": "C2/m", "share_of_atoms": 0.25, "formation_energy_eV_per_atom": -0.138, "structure_is_by_analogy": true}, {"formula": "Zr2Fe3Al", "space_group": "P6_3/mmc", "share_of_atoms": 0.25, "formation_energy_eV_per_atom": -0.31, "structure_is_from": "the Materials Project"}], "energy_above_that_mixture_meV_per_atom": 30}, "structure": {"cell": {"a": 4.961, "c": 8.084}, "sites": [["Zr", "1a", 0, 0, 0], ["Zr", "1a", 0, 0, 0.3841], ["Zr", "1b", "1/3", "2/3", 0.5193], ["Fe", "1c", "2/3", "1/3", 0.4444], ["Fe", "1c", "2/3", "1/3", 0.9435], ["Fe", "3d", 0.4982, 0.5018, 0.193], ["Fe", "3d", 0.8331, 0.1669, 0.698], ["Al", "1b", "1/3", "2/3", 0.8887]], "relaxed_in": "r²SCAN", "before_relaxation": {"source": "a guess, made by putting other elements into another crystal's structure, and relaxing or resizing it with learned potentials", "space_group": "P3m1", "cell": {"a": 4.955, "c": 8.088}, "sites": [["Zr", "1a", 0, 0, 0], ["Zr", "1a", 0, 0, 0.3846], ["Zr", "1b", "1/3", "2/3", 0.5209], ["Fe", "1c", "2/3", "1/3", 0.4449], ["Fe", "1c", "2/3", "1/3", 0.9458], ["Fe", "3d", 0.4983, 0.5017, 0.1936], ["Fe", "3d", 0.8332, 0.1668, 0.699], ["Al", "1b", "1/3", "2/3", 0.8889]]}}, "notes_on_the_results": {"notes": ["Another structure of this formula, one from the Materials Project in space group R3m, lies 17 meV per atom below the crystal. That structure has a formation energy of −0.199 eV per atom and 14.3 Å³ per atom, and is listed with 12 atoms in its primitive cell. On its own mesh of k-points, that structure's gap is zero in r²SCAN.", "The relaxed crystal is itself among the listed phases, one built by analogy with a form of Zr₃Mn₈Al."]}, "run_times": {"relaxation_and_ground_state": ["The learned potential PET-OMat, first guess at the structure, which DFT may not use (12 atoms): 7 s on 4 vCPUs (Intel Xeon).", "r²SCAN single point, 2 runs (12 atoms, spin-polarised): 55 s (75 k-points) and 1.8 min (320 k-points, light settings) on 4 vCPUs (Intel Xeon).", "r²SCAN relaxation, 3 runs (spin-polarised): from 24 s (12 atoms, 288 k-points, 6 steps) to 48 s (24 atoms, 144 k-points, 6 steps) on 16 vCPUs (Intel Xeon), summing to 1.8 min.", "r²SCAN single point, 9 runs (12 atoms, 320 k-points, light settings): from 16 s to 83 s (spin-polarised) on 4 vCPUs, summing to 6.8 min.", "r²SCAN single point, 15 runs (spin-polarised): from 10 s to 57 s (both of those: 24 atoms, 192 k-points, light settings) on 16 vCPUs, summing to 6.1 min.", "r²SCAN single point with band energies (12 atoms, 600 k-points, bands at 173 k-points, spin-polarised): 34 s on 16 vCPUs (AMD EPYC).", "Together these used 2.9 vCPU-hours."]}}